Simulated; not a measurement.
{"material": "amorphous SiO₂/largely crystalline HfO₂ with an oxide layer of 50% Ce and 50% Gd", "family": "dipole layers between amorphous silica and largely crystalline hafnia", "design": {"dopant": "Ce", "codopant": "Gd", "share": 50}, "added_cations_1e14_per_cm2": {"Ce": 3.63, "Gd": 3.63}, "method": "Learned potentials made this structure. NEP89 quenched the two films, and PET-MAD relaxed them, and then, with every mass set to 25 u, melted the middle of the stack at 5000 K, held it at 3200 K for 4.5 ps, cooled it to 1400 K in 9 ps and then to 100 K, and relaxed it. r²SCAN in VASP at 420 eV (PAW, Γ point, dipole correction) then relaxed it for up to 12 steps, towards 0.12 eV/Å. Atoms tagged 0 stayed where the potentials put them, and those tagged 2 moved as one body. A threshold shift is the vacuum step of a blank, which is the same stack with a layer of HfO₂, less this stack's. The learned potential is poor for open 4f shells, so it melted Y in place of Gd, and only the DFT relaxation tells the two apart. There Gd is trivalent, with its 4f electrons held in the core, so their levels are left out of the gap. Our DFT code has no PAW file of Eu, Gd or Yb with 4f in the core, so VASP calculated these cells. The undoped ones are our DFT code's.", "check_against_measurements": "This method missed its check: for six elements, differences between mean shifts were 0.32 V off, where 0.25 was allowed and predicting no change gives 0.44. That supports a large change's direction, and not its size. The other quantities are unchecked. No measured shift was compared for Ce. Measured with Gd alone, in other stacks: about −0.35 V from a cap of unknown dose, though +0.11 V without the gate's silicon overlayer (Caraveo-Frescas et al., Applied Physics Letters, 2012).", "limits": "There is no silicon channel, gate metal or fixed charge, and the layer was put at the interface by hand. The potentials have no explicit long-range electrostatics. PET-MAD's energies favour large dipoles more than r²SCAN's do, so it probably exaggerates differences between layers. The slab's free faces can set its gap. The melt's height is fixed by an assumed volume for each oxide, which the added thickness mostly repeats.", "note": "This is one small glass. Its step scatters from glass to glass by 0.6 to 1.2 V, depending on the layer, so only the mean of many is a prediction. A state's shares are of its weight inside VASP's PAW spheres, and another division would give other shares.", "zero_of_the_shifts": "The blank only adds HfO₂ to HfO₂, which should shift nothing, yet its vacuum step lies 0.26 ± 0.05 V from that of the stack with no layer, for an unknown cause. So the zero of these shifts is unsure by about that much, and those from the blank were mostly more negative than the measured ones.", "threshold_shift_of_all_cells_V": {"mean": -0.372, "standard_error": 0.061, "cells": 125, "mean_from_the_stack_with_no_layer": -0.116}, "r2SCAN": {"vacuum_step_hafnia_less_silica_eV": -0.803, "slab_gap_eV": 1.499, "highest_filled_state_shares": {"Si": 0.0, "O": 0.94, "Hf": 0.05, "Gd": 0.01, "Ce": 0.0}, "lowest_empty_state_shares": {"Si": 0.0, "O": 0.01, "Hf": 0.0, "Gd": 0.0, "Ce": 0.99}, "threshold_shift_V": -0.741, "largest_force_left_eV_per_angstrom": 0.293, "dopants": {"Ce": {"effective_coordination_number": 4.37, "oxygen_bond_angstrom": 2.186, "share_of_its_oxygens_on_Si": 0.0, "share_of_its_oxygens_on_Hf": 0.88}, "Gd": {"effective_coordination_number": 5.88, "oxygen_bond_angstrom": 2.287, "share_of_its_oxygens_on_Si": 0.17, "share_of_its_oxygens_on_Hf": 0.78}}, "Si_O_Si_bridges": 46, "oxygens_on_one_Si": 4, "O_O_bonds": 0}, "structure_from_the_learned_potentials": {"cell_angstrom": [10.5, 10.5, 29.0], "elements": "Si O Si Si Si O O O O Si O O Si O O O O O Si O O Si O O Si Si O Si O Si O O O O Si O O Si O Si O O O Si Si O Si Si Si O Si O O O Si O O O O O O O O Si O O O O O Si O O Hf O Hf O O O O O O Hf O O O Hf Hf O Hf O O Hf Hf Hf O O Hf O Hf O O Hf Hf Hf O Hf O O O Hf O O Hf Hf Hf O O O O O O Hf O O Hf O O O O O O O O O O Hf O O Hf Hf O O O O O Gd Gd O O Ce O O Gd Ce O Gd O Ce O O O O Ce O O O", "tags": "0000100111000100000111001101100111011011100001101100001110011011110010002212121222122121222221112111211221222211221221211221112222211111121111111111111111111111111111", "positions_angstrom": [[8.664, 9.329, 6.018], [10.185, 8.838, 5.957], [7.684, 6.596, 5.871], [7.259, 2.282, 8.297], [7.802, 8.717, 11.392], [2.057, 10.131, 5.939], [5.978, 1.662, 7.503], [2.581, 5.52, 10.995], [4.235, 7.4, 11.749], [2.822, 2.393, 8.844], [9.453, 3.037, 5.024], [3.985, 9.291, 7.414], [4.941, 5.082, 6.044], [9.828, 10.1, 9.103], [10.035, 4.465, 7.274], [1.264, 8.725, 8.003], [8.048, 9.364, 7.538], [1.68, 3.224, 8.071], [7.469, 8.053, 8.338], [6.384, 8.755, 12.186], [3.541, 7.321, 9.237], [1.256, 1.045, 11.006], [6.226, 5.941, 5.528], [8.746, 0.332, 5.408], [5.27, 4.38, 8.969], [3.847, 6.391, 10.547], [8.416, 2.32, 7.182], [9.048, 0.581, 10.13], [4.182, 3.2, 9.079], [5.539, 1.998, 5.958], [4.389, 0.881, 5.687], [0.161, 5.969, 12.075], [0.123, 7.868, 10.294], [7.814, 1.393, 9.512], [3.386, 0.126, 6.729], [2.341, 1.995, 10.322], [0.441, 4.844, 9.718], [2.026, 5.938, 5.892], [8.419, 10.208, 11.342], [4.794, 8.947, 11.67], [6.754, 3.712, 8.898], [6.88, 1.986, 5.035], [7.811, 8.13, 5.27], [4.512, 8.522, 8.716], [0.859, 4.606, 8.188], [10.227, 1.529, 10.696], [1.297, 2.677, 13.338], [1.22, 8.806, 6.381], [1.076, 4.971, 11.203], [5.092, 5.388, 10.223], [9.922, 4.499, 5.645], [8.8, 5.603, 5.249], [1.813, 5.718, 7.493], [5.887, 7.891, 8.197], [10.371, 7.546, 11.896], [1.08, 3.597, 12.015], [3.714, 8.873, 15.392], [4.932, 5.23, 7.648], [3.539, 5.602, 5.426], [1.536, 10.05, 10.412], [1.397, 1.123, 12.645], [0.9, 5.006, 5.128], [4.835, 9.393, 10.077], [0.602, 9.141, 9.417], [7.773, 8.093, 9.908], [8.77, 7.768, 12.278], [4.967, 3.49, 5.734], [1.839, 7.519, 5.639], [0.76, 8.457, 12.81], [8.409, 1.913, 5.611], [7.998, 6.759, 7.486], [3.024, 1.074, 7.972], [6.214, 5.25, 22.45], [7.325, 3.5, 22.159], [4.659, 0.014, 19.905], [10.047, 10.498, 21.962], [0.7, 1.649, 20.336], [7.656, 1.751, 23.973], [7.547, 4.002, 16.828], [4.847, 1.748, 23.925], [10.046, 3.493, 21.958], [3.549, 10.498, 23.548], [3.387, 8.656, 20.206], [2.077, 10.497, 22.156], [7.327, 0.002, 22.16], [4.594, 3.563, 19.899], [0.962, 1.747, 22.439], [0.86, 3.159, 18.204], [0.964, 8.748, 22.441], [2.405, 8.749, 23.971], [2.404, 1.75, 23.965], [8.801, 3.498, 23.546], [0.964, 5.246, 22.44], [10.183, 3.574, 19.825], [5.933, 1.708, 20.299], [3.182, 10.268, 18.289], [6.214, 8.752, 22.448], [8.432, 10.386, 18.05], [9.811, 6.938, 19.772], [8.416, 7.131, 17.822], [4.798, 0.0, 21.965], [10.179, 6.848, 16.28], [4.418, 6.873, 19.851], [8.801, 0.0, 23.548], [7.658, 5.249, 23.976], [1.932, 8.705, 18.799], [10.099, 1.749, 23.918], [4.848, 5.249, 23.924], [2.076, 6.998, 22.158], [6.211, 1.751, 22.449], [2.983, 1.982, 16.912], [1.557, 7.103, 15.55], [3.55, 6.997, 23.55], [3.547, 3.498, 23.548], [9.65, 0.081, 19.799], [10.044, 6.997, 21.958], [4.848, 8.747, 23.921], [5.456, 6.36, 15.424], [2.404, 5.248, 23.97], [6.608, 8.972, 16.299], [0.471, 7.338, 18.143], [8.804, 6.998, 23.549], [7.658, 8.754, 23.975], [5.942, 5.243, 20.353], [1.964, 1.516, 18.585], [5.78, 0.018, 18.202], [4.796, 6.998, 21.965], [10.099, 5.246, 23.914], [4.796, 3.498, 21.966], [2.076, 3.5, 22.153], [10.1, 8.743, 23.917], [10.323, 4.841, 16.3], [8.826, 5.09, 19.578], [3.444, 5.153, 19.748], [8.658, 8.703, 19.916], [3.488, 6.933, 16.121], [0.656, 5.336, 20.36], [7.326, 7.001, 22.165], [8.79, 3.845, 15.267], [7.128, 8.756, 18.443], [8.554, 6.047, 15.031], [0.657, 8.72, 20.344], [2.609, 2.976, 14.181], [5.53, 3.592, 18.152], [0.588, 10.42, 18.303], [1.698, 3.639, 16.1], [7.056, 5.38, 18.419], [3.201, 7.312, 18.022], [3.433, 4.909, 16.172], [4.431, 0.212, 16.369], [6.007, 8.933, 20.268], [8.752, 1.911, 16.132], [7.186, 1.881, 17.944], [9.797, 0.088, 16.132], [0.033, 2.915, 14.348], [2.188, 9.546, 13.835], [1.184, 0.137, 15.433], [7.19, 7.622, 14.907], [9.309, 8.55, 15.475], [6.996, 3.837, 14.295], [5.763, 1.734, 16.001], [8.817, 2.006, 19.506], [5.424, 3.934, 15.622], [5.784, 7.147, 18.398], [3.421, 1.842, 19.879], [3.977, 9.884, 12.628]]}, "structure_after_r2SCAN": {"cell_angstrom": [10.5, 10.5, 29.0], "elements": "Si O Si Si Si O O O O Si O O Si O O O O O Si O O Si O O Si Si O Si O Si O O O O Si O O Si O Si O O O Si Si O Si Si Si O Si O O O Si O O O O O O O O Si O O O O O Si O O Hf O Hf O O O O O O Hf O O O Hf Hf O Hf O O Hf Hf Hf O O Hf O Hf O O Hf Hf Hf O Hf O O O Hf O O Hf Hf Hf O O O O O O Hf O O Hf O O O O O O O O O O Hf O O Hf Hf O O O O O Gd Gd O O Ce O O Gd Ce O Gd O Ce O O O O Ce O O O", "tags": "0000100111000100000111001101100111011011100001101100001110011011110010002212121222122121222221112111211221222211221221211221112222211111121111111111111111111111111111", "positions_angstrom": [[8.664, 9.329, 6.018], [10.185, 8.838, 5.957], [7.684, 6.596, 5.871], [7.259, 2.282, 8.297], [7.88, 8.746, 11.373], [2.057, 10.131, 5.939], [5.978, 1.662, 7.503], [2.611, 5.59, 11.02], [4.329, 7.436, 11.746], [2.836, 2.401, 8.837], [9.453, 3.037, 5.024], [3.985, 9.291, 7.414], [4.941, 5.082, 6.044], [9.878, 10.173, 9.068], [10.035, 4.465, 7.274], [1.264, 8.725, 8.003], [8.048, 9.364, 7.538], [1.68, 3.224, 8.071], [7.469, 8.053, 8.338], [6.461, 8.823, 12.134], [3.547, 7.332, 9.252], [1.321, 1.072, 11.037], [6.226, 5.941, 5.528], [8.746, 0.332, 5.408], [5.281, 4.39, 8.971], [3.89, 6.421, 10.565], [8.416, 2.32, 7.182], [9.108, 0.638, 10.123], [4.193, 3.214, 9.056], [5.539, 1.998, 5.958], [4.389, 0.881, 5.687], [0.192, 6.017, 12.082], [0.15, 7.945, 10.326], [7.847, 1.424, 9.519], [3.386, 0.126, 6.729], [2.389, 2.022, 10.324], [0.47, 4.882, 9.719], [2.026, 5.938, 5.892], [8.504, 10.231, 11.32], [4.878, 8.99, 11.645], [6.76, 3.718, 8.883], [6.88, 1.986, 5.035], [7.811, 8.13, 5.27], [4.512, 8.522, 8.716], [0.859, 4.606, 8.188], [10.286, 1.558, 10.729], [1.648, 2.756, 13.271], [1.22, 8.806, 6.381], [1.112, 5.026, 11.2], [5.116, 5.399, 10.226], [9.922, 4.499, 5.645], [8.8, 5.603, 5.249], [1.813, 5.718, 7.493], [5.887, 7.891, 8.197], [10.482, 7.617, 11.932], [1.172, 3.649, 11.996], [4.496, 9.137, 15.41], [4.932, 5.23, 7.648], [3.539, 5.602, 5.426], [1.58, 10.093, 10.399], [1.539, 1.19, 12.657], [0.9, 5.006, 5.128], [4.859, 9.419, 10.051], [0.633, 9.193, 9.415], [7.824, 8.086, 9.902], [8.871, 7.877, 12.337], [4.967, 3.49, 5.734], [1.839, 7.519, 5.639], [0.93, 8.476, 12.839], [8.409, 1.913, 5.611], [7.998, 6.759, 7.486], [3.024, 1.074, 7.972], [6.97, 5.645, 22.43], [8.082, 3.895, 22.14], [5.397, 0.396, 19.892], [10.804, 10.893, 21.942], [1.502, 2.041, 20.318], [8.413, 2.146, 23.954], [8.265, 4.318, 16.857], [5.604, 2.143, 23.906], [10.802, 3.888, 21.938], [4.306, 10.892, 23.529], [4.159, 9.049, 20.175], [2.834, 10.892, 22.137], [8.084, 0.398, 22.14], [5.335, 3.969, 19.895], [1.719, 2.142, 22.419], [1.579, 3.498, 18.147], [1.72, 9.143, 22.422], [3.162, 9.144, 23.952], [3.161, 2.145, 23.945], [9.558, 3.893, 23.527], [1.72, 5.641, 22.42], [10.956, 3.948, 19.806], [6.689, 2.099, 20.26], [3.908, 10.642, 18.274], [6.971, 9.147, 22.428], [9.175, 10.765, 18.131], [10.586, 7.302, 19.791], [9.175, 7.546, 17.795], [5.554, 0.396, 21.946], [10.936, 7.188, 16.323], [5.173, 7.261, 19.868], [9.558, 0.395, 23.529], [8.415, 5.644, 23.956], [2.69, 9.068, 18.791], [10.856, 2.144, 23.898], [5.605, 5.644, 23.904], [2.833, 7.393, 22.138], [6.968, 2.146, 22.429], [3.704, 2.298, 16.836], [2.315, 7.507, 15.548], [4.307, 7.392, 23.53], [4.304, 3.893, 23.529], [10.429, 0.451, 19.83], [10.801, 7.392, 21.938], [5.604, 9.142, 23.902], [6.298, 6.665, 15.726], [3.161, 5.642, 23.95], [7.469, 9.398, 16.306], [1.226, 7.707, 18.15], [9.56, 7.393, 23.53], [8.414, 9.149, 23.955], [6.694, 5.628, 20.325], [2.698, 1.89, 18.557], [6.492, 0.355, 18.185], [5.553, 7.393, 21.945], [10.856, 5.641, 23.895], [5.553, 3.893, 21.946], [2.833, 3.894, 22.133], [10.856, 9.138, 23.898], [11.104, 5.192, 16.23], [9.617, 5.465, 19.505], [4.198, 5.55, 19.76], [9.435, 9.056, 19.931], [4.279, 7.252, 16.16], [1.414, 5.711, 20.345], [8.082, 7.396, 22.145], [9.503, 4.178, 15.319], [7.895, 9.154, 18.489], [9.272, 6.385, 15.141], [1.439, 9.1, 20.334], [3.054, 3.102, 13.926], [6.186, 4.011, 18.102], [1.331, 10.794, 18.319], [2.42, 3.893, 15.928], [7.799, 5.809, 18.362], [3.936, 7.63, 18.032], [4.125, 5.252, 15.852], [5.101, 0.537, 16.329], [6.781, 9.358, 20.282], [9.446, 2.266, 16.265], [7.887, 2.238, 18.061], [10.472, 0.458, 16.204], [0.543, 3.06, 14.437], [2.47, 9.393, 14.016], [1.899, 0.418, 15.513], [7.961, 7.973, 14.97], [10.148, 8.884, 15.474], [7.763, 4.176, 14.316], [6.435, 2.07, 16.002], [9.607, 2.37, 19.564], [6.192, 4.266, 15.671], [6.526, 7.601, 18.432], [4.192, 2.246, 19.798], [4.06, 9.926, 12.604]]}, "run_times": ["melt and quench of 2 cells with the learned potential PET-MAD, 64 runs (166 atoms): 2,301 to 6,951 s each on 4 vCPUs (AMD EPYC, Intel Xeon).", "r²SCAN relaxation in VASP, 128 runs (166 atoms): 1,410 to 22,341 s each on 16 vCPUs (AMD EPYC, Intel Xeon).", "HSE06 single point in VASP, 4 runs (166 atoms): 1,555 to 2,785 s each on 16 vCPUs (AMD EPYC, Intel Xeon)."]}